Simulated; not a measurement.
{"formula": "YRh2Si2", "space_group": "I4/mmm", "property": "relaxed structure and formation energy", "method": {"name": "r²SCAN", "program": "dft", "known_error": "On alloys and other crystals with few anions or none in our tests, it missed measured formation enthalpies by 0.05 eV per atom and volumes by 1.5% on average."}, "notes": ["A learned potential took the relaxation's first steps, and DFT finished it. No distortion of lower symmetry was looked for, except any that an order of spins or orbitals brings, so the crystal may be unstable against one.", "The hull is built from a list of measured and predicted phases of these elements, in the same method. Most of those were relaxed by a learned potential and then loosely by DFT, which in a few left the potential's cell as it was.", "In our tests the cohesive energies of 22 transition metals missed by 0.4 eV per atom on average, and a compound carries its elements' errors in proportion.", "The states at the Fermi level are averaged over about 0.1 eV.", "The formation energy is relative to hcp Y (ferromagnetic in r²SCAN, unlike the real metal; the moments lower it by about 40 meV per atom), fcc Rh and diamond Si.", "Our list of phases has no other structure of this formula, so none was compared."], "values": {"formation_energy_eV_per_atom": -1.194, "energy_above_hull_meV_per_atom": 0, "cohesive_energy_eV_per_atom": 6.06, "band_gap_eV": 0.0, "states_at_fermi_level_per_eV_per_atom": 0.45, "unenhanced_sommerfeld_coefficient_mJ_per_K2_per_mol_of_atoms": 1.05, "density_g_per_cm3": 7.17, "volume_Å3_per_atom": 16.25, "magnetic_order": "none", "dimensions_of_bonding": 3, "is_polar": false, "nearest_neighbours_Å": {"Rh–Si": 2.38, "Y–Si": 3.11}, "neighbours": {"Y": "8 Si at 3.11 Å and 8 Rh at 3.20 Å", "Rh": "4 Si at 2.38 Å, 4 Rh at 2.86 Å and 4 Y at 3.20 Å", "Si": "4 Rh at 2.38 Å, 1 Si at 2.44 Å and 4 Y at 3.11 Å"}, "lowest_mixture_of_other_formulas": [{"formula": "YRh3Si2", "space_group": "Imma", "share_of_atoms": 0.436, "formation_energy_eV_per_atom": -1.132, "structure_is_from": "the Materials Project"}, {"formula": "Y2Rh3Si5", "space_group": "C2/c", "share_of_atoms": 0.364, "formation_energy_eV_per_atom": -1.026, "structure_is_from": "the Materials Project"}, {"formula": "Y3Rh4Si4", "space_group": "Immm", "share_of_atoms": 0.2, "formation_energy_eV_per_atom": -1.129, "structure_is_by_analogy": true}], "energy_above_that_mixture_meV_per_atom": -101}, "structure": {"cell": {"a": 4.041, "c": 9.949}, "sites": [["Y", "2a", 0, 0, 0], ["Rh", "4d", 0, 0.5, 0.25], ["Si", "4e", 0, 0, 0.3773]], "relaxed_in": "r²SCAN", "before_relaxation": {"source": "a calculated one from the Materials Project", "space_group": "I4/mmm", "cell": {"a": 4.041, "c": 9.958}, "sites": [["Y", "2a", 0, 0, 0], ["Rh", "4d", 0, 0.5, 0.25], ["Si", "4e", 0, 0, 0.3776]]}}, "measured": ["Measured at an unlisted temperature: a = 4.023 Å and c = 9.900 Å (Shelton et al., Solid State Communications 52, 797, 1984; COD 1539353). The relaxed volume is 1.4% larger. Only the cell is compared, since that entry's coordinates are uncertain."], "notes_on_the_results": {"notes": ["The relaxed crystal is itself among the listed phases, one from the Materials Project, and the Materials Project or the COD lists a sample in its space group.", "No lower state came from starting with parallel spins."]}, "run_times": {"relaxation_and_ground_state": ["r²SCAN single point, 5 runs (5 atoms): from 2 s (400 k-points, light settings) to 10 s (400 k-points, spin-polarised, light settings) on 4 vCPUs, summing to 33 s.", "r²SCAN relaxation (5 atoms, 512 k-points, 4 steps): 11 s on 4 vCPUs (AMD EPYC).", "r²SCAN single point with band energies (5 atoms, 576 k-points, bands at 284 k-points): 9 s on 4 vCPUs (AMD EPYC).", "Together these used 3.5 vCPU-minutes."]}}